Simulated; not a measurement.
{"film": "amorphous In–Ga–Zn oxide (In:Ga:Zn = 4:1:1)", "defect": "an oxygen vacancy", "method": "Plane-wave PAW DFT in VASP 6.6.1, with the potentials In_d, Ga_d_GW, Zn, O and H, at 450 eV, in a periodic amorphous cell of about 72 metal atoms, made self-consistent at the one k-point (¼, ¼, ¼). Each run begins with a rough one in PBEsol, which in a charged cell gives a BRMIX warning, as it starts from neutral atoms. Every run is a single point at a structure that r²SCAN relaxed in our DFT code, in a cell that a learned potential had quenched. A defect's structure is a minimum from a search about one site. It needn't be the lowest there, nor its charge the stable one. The cell has one defect for about 100 O, and a uniform background cancels any charge. Its O are matched to the perfect film's by the least movement, which also names any vacant site, and a distance from the defect is from the nearest of that site and its H. r²SCAN and LAK are meta-GGAs, and HSE06 is a screened hybrid. A shift is a core electron's binding energy, as XPS sees it, less its element's mean in the perfect cell. An initial-state shift has no hole, and is that of the depth of r²SCAN's 1s level, for the metals too. A shift with the hole comes from the cost in total energy of taking an electron from one atom's O 1s, In 3d, Ga 2p or Zn 2p shell and out of the cell, while the valence electrons relax, without spin, and the atoms and the other core electrons are held. That cost less the 1s level's depth is set against its mean over eight O, or two atoms of that metal, drawn at random from the perfect cell, and the difference is added to the initial-state shift. A defect's cell is aligned with the perfect one on the levels of the half of the atoms that lie furthest from the defect. The atoms described are any hydroxyl's O, the nearest metal to any H on metal and, where electrons are trapped, the nearby metal or pair of metals whose spheres gain most s electrons in r²SCAN. Beside an H, those must also match the metals that hold the electrons in our DFT code. If that leaves no O or no metal, the most changed one is added, which is that within 4 Å whose 1s level the defect moves most, up or down. In, Ga and Zn count as bonded to O within 2.65, 2.35 and 2.5 Å, and to H within 2.45, 2.2 and 2.25, and H to O within 1.3.", "film's_making": "The film is modelled by 7 cubic, periodic and stoichiometric cells of 174 atoms, with no surface and no hydrogen of their own. A learned potential cooled each from a melt, at 10 K/ps from 1,900 to 700 K, at no pressure. 1 more of this film's cells was dropped for beginning to crystallise. r²SCAN relaxed the cells to zero pressure, though a cube keeps a shear stress of about 1 GPa, and aged them: it put a vacancy (neutral, and +2) or a proton at each O, or a hydride beside each metal atom, relaxed, undid that and relaxed again, and kept any form that was over 0.04 eV lower with no O–O or metal–metal bond. A wider search can still find lower ones. A sputtered or ALD film isn't made so, and its structure may differ.", "known_errors": "An initial-state shift can have the wrong sign beside a defect: in our first 450 or so defects, r²SCAN's hole added 0.4 to 1.0 eV at a hydroxyl, and took 0.3 to 1.0 eV from a metal with trapped electrons, 0.2 ± 0.1 from a hydride's metal and 0.1 ± 0.2 from an O beside a vacancy. Beside a charged defect that was alone, with no free carriers, the shifts would be roughly 0.2 eV higher for each positive charge and lower for each negative one, which can be 100% of them, and that isn't added. The few drawn atoms leave the zero of the shifts with a hole unsure by about 0.04 eV, or 8% of a shift of 0.5 eV. In five defects' cells, a cutoff of 600 eV or four k-points moved r²SCAN's shifts by at most 0.01 eV, or 2% of their mean size. Between gases, such shifts were within about 5% of those of PySCF with all electrons, though each metal had only two or three gases. No larger cell was tried, and no second code has repeated a film.", "lab_check": "Against hydroxyls' measured O 1s shifts in eight crystalline hydroxides and oxyhydroxides, r²SCAN's were 14% (0.16 eV) off on average, mostly too small, which passes our bar of 25%. LAK's and HSE06's were 12% off. In amorphous InGaZnO₄, ZnGa₂O₄ and ZnAl₂O₄, seven separations of O 1s from a metal's line, less the same in that metal's own oxide, were 92% (0.23 eV) off in r²SCAN, which misses that bar, though the sources themselves scatter by 0.1 to 0.3 eV. The shifts of metal–metal bonds in GaSe and InSe had the right sign and were 33% too small, but are too few for a test. No shift at a vacancy or a hydride was checked.", "series": "XPS shifts: oxygen vacancies in amorphous In–Ga–Zn oxide (In:Ga:Zn = 4:1:1)", "cell": {"name": "cell 4, site 133", "atoms_with_no_defect": "In48 Ga12 Zn12 O102", "side_Å": 13.05, "film's_density_g/cm³": 6.37}, "charge": "0", "metals_about_the_vacant_site_in_the_perfect_film": "In3Zn", "atoms_within_4_Å_of_the_defect_or_described_below,_by_their_numbers_in_this_cell,_xyz_in_Å": "the vacant site: 0.00 0.00 0.00; Zn 65: -0.32 0.79 -1.70; In 9: 1.26 1.25 0.84; In 33: -1.51 0.16 1.52; In 16: 0.55 -1.83 -1.31; O 79: -1.32 -0.85 -1.95; O 91: 1.58 -0.15 -2.08; O 100: 0.60 2.51 -0.81; O 170: 1.78 -2.25 0.44; O 155: 0.05 1.38 2.63; O 147: -0.43 -1.39 2.60; O 74: -2.01 2.08 1.01; O 93: -2.96 -0.86 0.39; O 154: -0.88 -3.09 -0.18; O 112: 2.50 0.06 2.27; In 43: 0.37 -3.21 1.77; In 45: -2.68 -2.33 -0.97; O 162: -0.48 1.95 -3.27; In 44: 3.58 -1.17 1.00; In 2: 1.73 2.42 -2.58", "about_this_form": ["In r²SCAN this form's highest filled level lies over the conduction edge or within 0.3 eV of it, so in a larger cell the band may take its electrons."], "atoms": [{"line": "O 1s of atom 100", "is": "the most changed O within 4 Å", "neighbours_(and_how_many_O_each_metal_has)": "In at 2.10 Å (6 O), In at 2.11 Å (5 O), Zn at 2.14 Å (4 O), In at 2.18 Å (4 O)", "from_the_defect_Å": 2.7, "in_the_perfect_film": "In at 2.06 Å (5 O), In at 2.07 Å (6 O), In at 2.12 Å (5 O), Zn at 2.48 Å (5 O)", "moved_from_there_Å": 0.15, "initial-state_shift_in_r²SCAN_eV": 0.6, "of_which_the_change_from_the_perfect_film_eV": 0.42, "shift_with_the_hole_eV": {"r²SCAN": 0.15, "LAK": 0.09, "HSE06": 0.13}}, {"line": "In 3d of atom 9", "is": "a metal with a share of the trapped electrons", "neighbours": "O at 2.13, 2.16, 2.18 and 2.23 Å; nearest metal Zn at 3.03 Å", "from_the_defect_Å": 1.96, "in_the_perfect_film": "O at 2.09, 2.10, 2.12, 2.13 and 2.20 Å; nearest metal In at 3.16 Å", "moved_from_there_Å": 0.17, "s_electrons_gained_in_r²SCAN": 0.11, "initial-state_shift_in_r²SCAN_eV": 0.48, "of_which_the_change_from_the_perfect_film_eV": 0.28, "shift_with_the_hole_eV": {"r²SCAN": -0.48, "LAK": -0.51, "HSE06": -0.62}}], "other_atoms_within_4_Å": {"columns": "the atom (and its neighbours), its distance from the defect in Å, its initial-state shift in r²SCAN, and the change in that from the perfect film, in eV", "rows": ["Zn 65 (4 O, was 5 O) 1.90 0.84 0.33", "In 33 (5 O, was 6 O) 2.15 -0.25 0.55", "In 16 (5 O, was 6 O) 2.31 0.52 0.37", "O 79 (In3Zn) 2.50 0.22 0.38", "O 91 (In3Zn) 2.62 0.13 0.31", "O 170 (In4) 2.90 0.51 0.14", "O 155 (In4) 2.97 -0.22 0.11", "O 147 (In4) 2.99 0.23 0.18", "O 74 (In3) 3.07 -0.58 0.21", "O 93 (In3) 3.11 -0.24 0.18", "O 154 (In4) 3.22 0.22 0.14", "O 112 (In4) 3.37 0.39 -0.05", "In 43 (6 O) 3.68 -0.07 0.07", "In 45 (5 O) 3.68 -0.28 0.12", "O 162 (In3Zn) 3.83 0.25 -0.18", "In 44 (5 O) 3.90 0.39 0.06", "In 2 (6 O) 3.94 0.29 0.14"]}, "initial-state_shifts_in_r²SCAN_of_the_cell's_101_O": {"mean_change_from_the_perfect_film_of_the_11_within_4_Å_eV": 0.17, "greatest_eV": {"here": 0.69, "at_the_same_sites_in_the_perfect_film": 0.64}, "number_over_+0.8_eV": {"here": 0, "at_the_same_sites_in_the_perfect_film": 0}}, "mean_seconds_for_one_hole_on_16_vCPUs,_with_the_last_two_starting_from_r²SCAN's_orbitals": {"the start in PBEsol": 320, "r²SCAN": 548, "LAK": 629, "HSE06": 3792}, "run_times": ["r²SCAN ground state, with core levels and field gradients, in VASP, 2 runs (173 to 174 atoms): 749 to 810 s each on 16 vCPUs (AMD EPYC, Intel Xeon).", "single points with a core hole in r²SCAN, then LAK, then HSE06, in VASP, 2 runs (173 atoms): 5,262 to 5,320 s each on 16 vCPUs (AMD EPYC).", "LAK ground state, with core levels and field gradients, in VASP (173 atoms): 555 s on 16 vCPUs (Intel Xeon).", "HSE06 ground state, with core levels and field gradients, in VASP (173 atoms): 3,308 s on 16 vCPUs (AMD EPYC)."]}